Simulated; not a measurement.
{"formula": "Pb6(BAs4O16)(AsO4)", "space_group": "P-4", "property": "spin–orbit splittings at the band edges", "method": {"name": "r²SCAN with spin–orbit coupling", "program": "dft", "known_error": "In our tests on 11 semiconductors with no atom heavier than tellurium, r²SCAN's split-off energies were typically 5% under the measured ones (in Carrier and Wei, arXiv:cond-mat/0403409), while its gaps are usually too narrow, and its spin splittings have had only one test against measurement (Sakano et al., arXiv:1205.3005)."}, "notes": ["The bands, and so the gap, were made self-consistent with spin–orbit coupling, with no atom moved.", "Coordinates of k are in the reciprocal axes of the conventional cell.", "The remaining notes are on the crystal's structure and ground state.", "The gap in r²SCAN is typically 20 to 30% too narrow, by our tests.", "With spin–orbit coupling a gap in r²SCAN is usually too narrow, so it needn't be nearer the real one than the gap without."], "caution": "The crystal's structure or ground state is in some doubt; see the notes after the results.", "values": {"r²SCAN_gap_without_the_coupling_eV": 3.66, "r²SCAN_gap_with_the_coupling_eV": 3.41, "valence_top_at": "near k = (0.5, 0.08, 0)", "conduction_bottom_at": "near k = (0.5, 0.48, 0.29)", "valence_spin_splitting_meV": 4, "valence_spin_splitting_coefficient_α_eV_Å": "under 0.05", "conduction_spin_splitting_meV": 6}, "structure": {"cell": {"a": 7.226, "c": 9.739}, "sites": [["Pb", "2g", 0, 0.5, 0.5313], ["Pb", "4h", 0.3353, 0.277, 0.8242], ["B", "1a", 0, 0, 0], ["As", "1d", 0.5, 0.5, 0.5], ["As", "4h", 0.226, 0.1975, 0.1979], ["O", "4h", 0.1397, 0.3572, 0.303], ["O", "4h", -0.005, 0.7186, 0.7276], ["O", "4h", 0.0457, 0.1647, 0.0811], ["O", "4h", 0.4187, 0.6735, 0.3999], ["O", "4h", 0.3998, 0.2931, 0.1051]], "relaxed_in": "r²SCAN", "starting_structure": "a calculated one from the Materials Project"}, "ground_state": {"method": "r²SCAN", "program": "dft", "energy_above_hull_meV_per_atom": 0, "magnetic_order": "none"}, "notes_on_the_results": {"notes": ["Without the coupling, neither edge is a threefold level that lies clear of the other bands, so no split-off energy is given.", "Spins at the valence edge: the band's two branches lie 3.8 meV apart. The edge lies 0.072 Å⁻¹ from X, where time reversal makes them meet, and 1.2 meV higher than the band there. Near X they have no splitting that is linear in k, or one with a coefficient under 0.05 eV Å. The fit gives about 0.037, which is too small to be resolved here.", "Spins at the conduction edge: the band's two branches lie 5.9 meV apart. The edge lies 0.136 Å⁻¹ from A, where time reversal makes them meet, and 75 meV lower than the band there. That is more than the splitting, so the edge has been moved by something else, and no linear coefficient describes it. Close to A the band's branches part by 2αk, with α of 0.08 eV Å across [0 0 1] and 0.05 along it, which doesn't count as the edge's.", "The remaining notes are on the crystal's structure and ground state.", "The crystal's relaxation moved far from the starting structure.", "The ground state's band edges weren't searched for again with spin–orbit coupling, so its gap with that may be too wide."]}, "run_times": {"this_property": ["r²SCAN+SOC single point with band energies (32 atoms, 36 k-points, with a search for the band edges over many further k-points): 2.5 min on 16 vCPUs (AMD EPYC)."]}}